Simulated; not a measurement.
{"formula": "CaCuSeF", "space_group": "P4/nmm", "property": "effective masses", "method": {"name": "r²SCAN without spin–orbit coupling or phonons, as the bare bands' conductivity masses, averaged over each edge's carriers at 300 K", "program": "The DFT code and BoltzTraP2 26.3.1", "known_error": "In our tests against HSE06 with spin–orbit coupling, r²SCAN's mean masses were 8% off for the electrons of 12 semiconductors and 13% off for the holes of nine, which were mostly too light."}, "notes": ["A carrier's mass is the harmonic mean over directions.", "The distance to the next band is the least at one k-point, among the states within 0.1 eV of the edge.", "Spin–orbit coupling splits a degenerate valence top, and can make the holes' density-of-states mass lighter.", "Values are capped at 50 mₑ. A heavier mass is only rough, and the interpolation's noise can make it far too light.", "The remaining notes are on the crystal's structure and ground state.", "r²SCAN puts Cu's and Ag's filled d levels too high, so such a compound's gap is typically 0.6 to 1.1 eV too narrow, and can close."], "values": {"electron_mass_mₑ": 0.31, "electron_masses_by_direction_mₑ": {"in the ab plane": 0.28, "along c": 0.43}, "electron_density_of_states_mass_mₑ": 0.31, "effective_density_of_conduction_states_at_300_K_per_cm3": 4.3e+18, "conduction_bottom_at": "Γ", "distance_to_the_next_conduction_band_eV": 0.9, "hole_mass_mₑ": 1.1, "hole_masses_by_direction_mₑ": {"in the ab plane": 0.71, "along c": "over 50"}, "hole_density_of_states_mass_mₑ": 4.6, "effective_density_of_valence_states_at_300_K_per_cm3": 2.4e+20, "valence_top_at": "Γ", "distance_to_the_next_valence_band_eV": 0.0}, "structure": {"origin_choice": 2, "cell": {"a": 3.885, "c": 8.649}, "sites": [["Ca", "2c", 0.25, 0.25, 0.3487], ["Cu", "2a", 0.75, 0.25, 0], ["Se", "2c", 0.25, 0.25, 0.8177], ["F", "2b", 0.75, 0.25, 0.5]], "relaxed_in": "r²SCAN", "starting_structure": "a calculated one, made by putting other elements into a structure from the Materials Project or the Crystallography Open Database and relaxing it with the learned potential PET-OMat"}, "ground_state": {"method": "r²SCAN", "program": "dft", "energy_above_hull_meV_per_atom": 11, "magnetic_order": "none"}, "notes_on_the_results": {"notes": ["Holes, whose edge lies at Γ: 0.71 mₑ in the ab plane and 130 along c, with a harmonic mean of 1.06. Their density-of-states mass, with all bands and valleys, is 4.55 mₑ. Two bands meet at the edge."]}, "run_times": {"this_property": ["r²SCAN single point with band energies, 3 runs (8 atoms, 72 k-points): from 6 s (bands at 1 k-point) to 16 s (bands at 118 k-points) on 4 vCPUs, summing to 31 s.", "r²SCAN single point with band energies, 4 runs (8 atoms, 72 k-points): from 8 s (bands at 246 k-points) to 12 s (bands at 320 k-points) on 16 vCPUs, summing to 41 s.", "BoltzTraP2, band interpolation and Boltzmann transport (8 atoms, 3 bands, 643 irreducible k-points): 21 s on 4 vCPUs (Intel Xeon).", "Together these used 14 vCPU-minutes."]}}